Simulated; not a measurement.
{"formula": "Lu2Sn2O7", "space_group": "Fd-3m", "property": "spin–orbit splittings at the band edges", "method": {"name": "r²SCAN with spin–orbit coupling", "program": "dft", "known_error": "In our tests on 11 semiconductors with no atom heavier than tellurium, r²SCAN's split-off energies were typically 5% under the measured ones (in Carrier and Wei, arXiv:cond-mat/0403409), while its gaps are usually too narrow, and its spin splittings have had only one test against measurement (Sakano et al., arXiv:1205.3005)."}, "notes": ["The bands, and so the gap, were made self-consistent with spin–orbit coupling, with no atom moved.", "The crystal has an inversion, which with time reversal keeps every level twofold, so no band's spins are split.", "r²SCAN puts lutetium's filled 4f level too high, so it may form the valence top here or mix into it, where a real crystal's doesn't.", "The remaining notes are on the crystal's structure and ground state.", "The gap in r²SCAN is typically 20 to 30% too narrow, by our tests."], "values": {"r²SCAN_gap_without_the_coupling_eV": 3.47, "r²SCAN_gap_with_the_coupling_eV": 3.45, "valence_top_at": "Γ", "conduction_bottom_at": "Γ", "valence_split_off_energy_eV": 0.024, "valence_spin_splitting_meV": 0, "valence_spin_splitting_coefficient_α_eV_Å": 0, "conduction_spin_splitting_meV": 0, "conduction_spin_splitting_coefficient_α_eV_Å": 0}, "structure": {"origin_choice": 2, "cell": {"a": 10.3}, "sites": [["Lu", "16c", 0, 0, 0], ["Sn", "16d", 0.5, 0.5, 0.5], ["O", "8a", 0.125, 0.125, 0.125], ["O", "48f", 0.4098, 0.125, 0.125]], "relaxed_in": "r²SCAN", "starting_structure": "a calculated one from the Materials Project"}, "ground_state": {"method": "r²SCAN", "program": "dft", "energy_above_hull_meV_per_atom": 0, "magnetic_order": "none"}, "notes_on_the_results": {"notes": ["Without the coupling, the valence edge at Γ is a threefold level. With it, the edge there is twofold, counting spins, and a fourfold level lies 24 meV lower, which is the split-off energy. The coupling has the reverse of its sign in p orbitals, so papers often give this energy a minus sign.", "Without the coupling, the conduction edge isn't a threefold level that lies clear of the other bands, so it gets no split-off energy."]}, "run_times": {"this_property": ["r²SCAN+SOC single point with band energies (22 atoms, 4×4×4 k-mesh, with a search for the band edges): 2.4 min on 16 vCPUs (Intel Xeon)."]}}